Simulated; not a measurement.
{"formula": "NbSe3", "space_group": "P2_1/m", "property": "optical response and colour of a metal", "method": {"name": "r²SCAN+rVV10", "program": "dft", "known_error": "In our tests on 21 metals, its reflectance near 633 nm missed the measured one by 4 percentage points in the median, but by 19 to 28 in copper, TiN and AuAl₂, and in an earlier test by 38 in VN."}, "notes": ["The spectrum is that of independent particles, without local fields or spin–orbit coupling. The free electrons' damping isn't calculated, but taken as 0.1 eV. The transitions between bands are smeared by 0.1 eV, and their lifetimes, which would smooth peaks and dips, are left out.", "A reflectance is a flat surface's at normal incidence, and the colour is that of its mirror reflection in daylight. They and ε are means over polarisations. The film is free-standing and has that mean ε, and the sunlight is AM1.5G. The sphere is far smaller than the wavelength, and a value for a range is a mean over photon energy.", "Local fields would change ε most for light polarised perpendicular to its layers.", "The lowest plasmon is taken as the first energy at which ε₁ rises through zero with an ε₂ under 2, or under 5 if that zero is sharp. The strongest peak of energy loss can lie far higher. Over 8 eV ε₁ often grazes zero, so the plasmon can be many eV wide, and another zero could have counted. Its energy hasn't been tested against measurement."], "values": {"unscreened_plasma_energy_of_free_electrons_eV": 1.75, "least_unscreened_plasma_energy_over_polarisations_eV": 0.48, "polarisation_of_plasmon_and_onset": "in the direction in which the crystal conducts best", "lowest_plasmon_eV": 21.17, "interband_onset_eV": null, "reflectance_percent": {"450 nm": 44, "550 nm": 40, "633 nm": 39, "650 nm": 40}, "permittivity_at_633_nm": {"ε1": 11, "ε2": 11}, "interband_ε2": {"0.5 eV": 9.6, "0.75 eV": 6.7, "1 eV": 7.5, "1.25 eV": 6.3, "1.5 eV": 7.1, "2 eV": 9.7, "3 eV": 15, "5 eV": 11}, "colour_CIELAB": {"L*": 69, "a*": 0, "b*": -4, "C*": 4}, "sunlight_absorbed_by_an_opaque_piece_percent": 60, "daylight_through_a_10_nm_film_percent": 33, "width_of_hyperbolic_range_eV": 0.18, "absorption_of_a_small_sphere_in_water_um2_per_um3": {"400 to 700 nm": 6.9, "700 to 1350 nm": 3.3}, "mean_interband_ε2_from_800_to_2500_nm": 7.0}, "measured": ["Measured: plasma energy 1.15 eV (along chain direction)."], "structure": {"cell": {"a": 10.09, "b": 3.494, "c": 15.584, "beta": 108.19}, "sites": [["Nb", "2e", 0.0354, 0.25, 0.3826], ["Nb", "2e", 0.334, 0.25, 0.0391], ["Nb", "2e", 0.3882, 0.25, 0.7066], ["Se", "2e", 0.1234, 0.25, 0.5672], ["Se", "2e", 0.4063, 0.25, 0.2242], ["Se", "2e", 0.4617, 0.25, 0.906], ["Se", "2e", 0.5809, 0.25, 0.4124], ["Se", "2e", 0.7549, 0.25, 0.5857], ["Se", "2e", 0.7787, 0.25, 0.2517], ["Se", "2e", 0.828, 0.25, 0.0752], ["Se", "2e", 0.8391, 0.25, 0.9251], ["Se", "2e", 0.934, 0.25, 0.7368]], "relaxed_in": "r²SCAN+rVV10", "starting_structure": "a measured one from the Crystallography Open Database"}, "ground_state": {"method": "r²SCAN+rVV10", "program": "dft", "energy_above_hull_meV_per_atom": 0, "magnetic_order": "none"}, "notes_on_the_results": {"notes": ["The free electrons' plasma energy is 1.75 eV (2.8 along b, 0.9 along a and 0.5 perpendicular to the ab plane). The plasmon is given for light polarised in the direction in which the crystal conducts best. That polarisation's ε₁ first rises through zero at 0.70 eV, but with an ε₂ of 12 that is too damped to count as a plasmon. The lowest zero that is sharp, or has little loss, is the plasmon at 21.17 eV.", "Up to 8 eV, the mean ε₂ of the transitions between bands has local peaks of 15 at 1.8 eV, 16 at 2.8 eV and 16 at 3.9 eV. For light polarised in the direction in which the crystal conducts best, the ε₂ of the transitions between bands is already over 1 at 0.3 eV, the lowest energy that is looked at, so no onset is given. A clear window, in which it stays under 1 just above the plasmon, is looked for only where the plasmon lies under 5 eV.", "At 633 nm, by axis, ε is 7.9 + 17i at 47° from a, 11 + 4.8i along b and 15 + 10i at 28° from c. Depending on the polarisation, the reflectance runs from 31 to 49%, a contrast of 18 points.", "Between 0.5 and 5 eV, a small sphere of it in water absorbs with its most prominent peak at 1.12 eV, where its cross-section for each volume is 4.2 μm² per μm³ and ε is 2.8 + 7.6i for the polarisation that absorbs most. By 5 eV that cross-section has risen further, to 45. The sphere's plasmon needs ε₁ near −3.5 and a small ε₂.", "From 0.3 eV, the lowest energy that is looked at, to 0.48 eV the crystal is hyperbolic: ε₁ is negative for one polarisation and positive for another, and in both larger in size than ε₂. The loss matters least at 0.30 eV, where ε is −61 + 30i along b and 30 + 16i nearly perpendicular to the ab plane. Its upper end is set by the negative ε₁, where ε is −12 + 12i along b."]}, "run_times": {"this_property": ["r²SCAN+rVV10 single point with independent-particle optics (24 atoms, 108 k-points, 177 empty bands): 2.5 h on 16 vCPUs (AMD EPYC)."]}}